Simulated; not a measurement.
{"formula": "Ni4Ir2Pt3", "space_group": "C2/m", "property": "plasma frequency and Fermi velocity", "method": {"name": "r²SCAN", "program": "The DFT code and BoltzTraP2 26.3.1", "known_error": "In our tests on 28 metals, its plasma frequencies missed the measured ones by 13% in the median and were mostly too high, most of all in the magnets Fe and FeSn, at 1.7 and 2.6 times the measured."}, "notes": ["BoltzTraP2 interpolated the bands from 3746 irreducible k-points. The sums over the Fermi surface are at 300 K, without spin–orbit coupling. The plasma frequency is Drude's, unscreened. All electrons are taken to have one mean free path λ, which isn't calculated. Correlations that make electrons heavier are left out.", "These are the figures of the magnetic order that is given, and can change much with that order.", "The remaining notes are on the crystal's structure and ground state.", "r²SCAN can give a metal moments that are too large, or that the real one lacks, and can choose the wrong order."], "structure": {"cell": {"a": 13.787, "b": 2.689, "c": 6.441, "beta": 90.15}, "sites": [["Ni", "4i", 0.2211, 0, 0.3319], ["Ni", "4i", 0.4411, 0, 0.6686], ["Ir", "4i", 0.3306, 0, 0.9944], ["Pt", "2a", 0, 0, 0], ["Pt", "4i", 0.1123, 0, 0.6502]], "relaxed_in": "r²SCAN", "starting_structure": "a calculated one from the Alexandria database"}, "values": {"plasma_frequency_eV": 5.46, "rms_fermi_velocity_1e5_m_per_s": 4.05, "resistivity_times_mean_free_path_1e-16_ohm_m2": 7.9, "lowest_plasma_frequency_eV": 4.82, "highest_plasma_frequency_eV": 6.29, "resistivity_times_mean_free_path_along_best_axis_1e-16_ohm_m2": 6.14, "resistivity_times_mean_free_path_along_worst_axis_1e-16_ohm_m2": 10.1, "spin_polarisation_of_current_percent": 24}, "ground_state": {"method": "r²SCAN", "program": "dft", "energy_above_hull_meV_per_atom": 63, "magnetic_order": "ferromagnetic"}, "notes_on_the_results": {"notes": ["The plasma frequency is 6.29 eV along b, 5.17 at 11° from c and 4.82 at 11° from the normal to the bc plane, with a root mean square of 5.46.", "The resistivity times λ is 6.14 × 10⁻¹⁶ Ω m² along b, 8.48 at 8° from c and 10.1 at 8° from the normal to the bc plane, with a harmonic mean of 7.90.", "The mean plasma frequency is 4.29 eV for the majority spin and 3.37 eV for the minority spin, which add in squares. In these sums the two spins have 0.23 and 0.70 states per eV and atom, with root-mean-square velocities of 6.43 and 2.88 × 10⁵ m/s. With one relaxation time, the current's spin polarisation is 24%, in favour of the majority spin."]}, "run_times": {"this_property": ["r²SCAN single point with band energies, 19 runs (9 atoms, 864 k-points, spin-polarised): from 37 s (bands at 417 k-points) to 1.8 min (bands at 416 k-points) on 16 vCPUs (Intel Xeon), summing to 19 min.", "BoltzTraP2, band interpolation and Boltzmann transport, 3 runs (9 atoms): from 12 s (26 bands, 176 irreducible k-points) to 24 s (27 bands, 1,278 irreducible k-points) on 4 vCPUs (AMD EPYC), summing to 51 s.", "BoltzTraP2, band interpolation and Boltzmann transport (9 atoms, 27 bands, 3,746 irreducible k-points): 55 s on 32 vCPUs (Intel Xeon).", "Together these used 5.6 vCPU-hours."]}}